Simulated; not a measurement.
{"formula": "LiCoO2", "space_group": "R-3m", "property": "the electronic and static permittivities, Born charges and optical vibrations at Γ", "method": {"name": "the dielectric response, starting from the crystal as relaxed in RPBE", "program": "our DFT code", "run_in": "RPBE", "as_run": ["Our DFT code calculated the response to a field and the vibrations at Γ by perturbation theory in RPBE, for the relaxed crystal."], "by_quantity": ["birefringence: RPBE, of the electrons alone, at long wavelengths; in size", "refractive index: RPBE, of the electrons alone, at long wavelengths"], "in_general": "Perturbation theory gives the electronic permittivity and, except in most magnets, the Born charges. Where it can't take the ground state's functional, another stands in. Harmonic vibrations give the ions' part. Against measurements, r²SCAN's electronic permittivity was typically 5% off (HSE06's 2%), at worst 31% high or 66% low, and the top frequency 3%. Across 120 crystals, r²SCAN's static permittivity was typically 4% off below 20, and 21% above. Our DFT code gives the electrons' response and force constants. A repeat uses VASP. Our own scripts take slopes where runs give only forces or Berry phases, impose symmetry and sum rules, find the modes, and apply Gonze and Lee's formulas.", "caveats": ["In our tests r²SCAN's ε∞ was 7% above measurement in GaAs, but 29% in Cu₂O, whose band edge has d states."]}, "notes": ["Our DFT code calculated the response to a field and the vibrations at Γ by perturbation theory in RPBE, for the relaxed crystal."], "caution": "Some of these results are doubtful; see the notes after them.", "values": {"electronic_permittivity": 8.15, "static_permittivity": 18.2, "refractive_index": 2.854, "birefringence": 1.026, "lowest_optical_vibration_at_Γ_in_cm⁻¹": 205, "highest_vibration_at_Γ_without_the_longitudinal_shift_in_cm⁻¹": 556, "highest_vibration_at_Γ_with_the_longitudinal_shift_in_cm⁻¹": 597}, "structure": {"cell": {"a": 2.875, "c": 14.234}, "sites": [["Li", "3a", 0, 0, 0], ["Co", "3b", 0, 0, 0.5], ["O", "6c", 0, 0, 0.2386]], "relaxed_in": "RPBE", "starting_structure": "a measured one from the Crystallography Open Database"}, "notes_on_the_results": {"notes": ["Electronic permittivity ε∞, with the ions held: 9.95 in the plane of a and b and 4.53 along c, with a mean of 8.15. Well below the gap and above the vibrations, the mean gives a refractive index of 2.854, and the birefringence is 1.026, with the lower index for a field along c. In RPBE, whose gaps are usually too narrow, the least direct gap is only 1.07 eV, so the index and the figures that follow from it may be too large. In our tests r²SCAN's ε∞ was 7% above measurement in GaAs, but 29% in Cu₂O, whose band edge has d states.", "Born charges in e, as means over directions: Li +1.38 (principal values +1.19, +1.19 and +1.76), Co +2.20 (principal values +0.93, +2.84 and +2.84), O −1.79 (principal values −2.02, −2.02 and −1.34).", "Static permittivity, with the ions free and the cell held: 20.9 in the plane of a and b and 12.8 along c, with a mean of 18.2. Of the 10.1 that the ions add to the mean, 4.68 comes from the vibration at 205 cm⁻¹ (kinetic energy 93% Li), 2.67 from that at 340 cm⁻¹ (84% Li and 16% O) and 2.64 from that at 486 cm⁻¹ (65% O and 35% Co). The polar vibrations' mean frequency, weighted by what each adds and taken over inverse squares, is 263 cm⁻¹.", "Optical vibrations at Γ, without the longitudinal shift, in cm⁻¹: 205* (×2), 340*, 428 (×2), 486* (×2), 512*, 556. Those marked * are infrared-active. The lowest one's kinetic energy is 93% Li, and the highest one's 100% O. With the field that a long polar wave brings, the highest frequency in any direction is 597 cm⁻¹, and that vibration's kinetic energy is 54% O, 34% Li and 12% Co."], "on_the_method": {"caveats": ["In RPBE, whose gaps are usually too narrow, the least direct gap is only 1.07 eV, so the index and the figures that follow from it may be too large."]}}, "run_times": {"this_calculation": ["Our DFT code, RPBE DFPT Γ-point phonons, permittivity and Born charges with their ground state (4 atoms, 784 k-points, 784-point k-mesh for the field's response in a reduced basis): 89 s on 4 vCPUs (AMD EPYC)."]}}